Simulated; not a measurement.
{"formula": "CuC10N2H8Cl4", "space_group": "P-1", "property": "Bader charges", "method": {"name": "r²SCAN+rVV10, with Bader's analysis of the density", "program": "our DFT code", "known_error": "In our tests on over 100 crystals, our DFT code's and VASP's mean charges of an element differed by 0.01 e in the median, and by about 0.3 e at most, in perchlorates, where our DFT code's match a calculation with all the electrons."}, "notes": ["Sites are numbered by element in the order of the structure's list, and are given only where an element's atoms differ by 0.05 e or more.", "A Bader charge is not an oxidation state: in a salt it's usually smaller, and in an alloy it also counts how the atoms share the space.", "Our own script averages the atoms' charges, and gives any maximum of the density on a bond between two like atoms of a non-metal or metalloid to those atoms.", "The remaining notes are on the crystal's structure and ground state.", "r²SCAN binds monovalent Cu in halides too weakly against divalent Cu and the metal, by 0.3 to 0.5 eV for each Cu atom in our tests against measurement. So it makes the real CuCl, CuBr and CuI unstable, and halides with less Cu too stable.", "Without a U, the gap in r²SCAN+rVV10 of a compound with moments on an open d shell can be several times too narrow.", "r²SCAN+rVV10 can choose the wrong magnetic order, or give one to a crystal that really has none."], "structure": {"cell": {"a": 3.723, "b": 7.632, "c": 11.417, "alpha": 72.32, "beta": 90.36, "gamma": 86.35}, "sites": [["N", "2i", 0.0177, 0.9039, 0.8555], ["H", "2i", 0.022, 0.4975, 0.2069], ["H", "2i", 0.1374, 0.3506, 0.0426], ["H", "2i", 0.1608, 0.1521, 0.7388], ["H", "2i", 0.2971, 0.0292, 0.5651], ["Cu", "1a", 0, 0, 0], ["C", "2i", 0.0266, 0.6461, 0.7775], ["C", "2i", 0.0376, 0.273, 0.1307], ["C", "2i", 0.1268, 0.0092, 0.7469], ["C", "2i", 0.1578, 0.7544, 0.6678], ["C", "2i", 0.2027, 0.9396, 0.6503], ["Cl", "2i", 0.2682, 0.6575, 0.5531], ["Cl", "2i", 0.4133, 0.7661, 0.1023]], "relaxed_in": "r²SCAN+rVV10", "starting_structure": "a measured one from the Crystallography Open Database"}, "values": {"mean_charges_e": {"N": -1.32, "H": 0.12, "Cu": 1.06, "C": 0.23, "Cl": -0.44}, "charges_of_unlike_sites_e": {"H1": 0.15, "H2": 0.12, "H3": 0.13, "H4": 0.09, "C1": 0.03, "C2": 0.54, "C3": 0.55, "C4": 0.03, "C5": 0.02, "Cl1": -0.22, "Cl2": -0.65}, "mean_basin_volumes_Å3": {"N": 12.0, "H": 5.8, "Cu": 10.7, "C": 10.1, "Cl": 30.1}}, "ground_state": {"method": "r²SCAN+rVV10", "program": "our DFT code", "energy_above_hull_meV_per_atom": 285, "magnetic_order": "antiferromagnetic"}, "notes_on_the_results": {"notes": ["The remaining notes are on the crystal's structure and ground state.", "Its volume ends 6% smaller than in the measured structure from which it began. The calculation leaves out thermal and zero-point expansion."]}, "run_times": {"this_property": ["Our DFT code, r²SCAN+rVV10 single point with Bader charges (50 atoms, 72 k-points, spin-polarised): 98 s on 16 vCPUs (AMD EPYC)."]}}